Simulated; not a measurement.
{"formula": "K3Ce3PuSe8", "space_group": "R-3m", "property": "Bader charges", "method": {"name": "r²SCAN+rVV10, with Bader's analysis of the density", "program": "our DFT code", "known_error": "In our tests on over 100 crystals, our DFT code's and VASP's mean charges of an element differed by 0.01 e in the median, and by about 0.3 e at most, in perchlorates, where our DFT code's match a calculation with all the electrons."}, "notes": ["Sites are numbered by element in the order of the structure's list, and are given only where an element's atoms differ by 0.05 e or more.", "A Bader charge is not an oxidation state: in a salt it's usually smaller, and in an alloy it also counts how the atoms share the space.", "Our own script averages the atoms' charges, and gives any maximum of the density on a bond between two like atoms of a non-metal or metalloid to those atoms.", "Electrons between the atoms, as in an electride, count as an atom's unless the density has a maximum there.", "The values leave out spin–orbit coupling.", "The remaining notes are on the crystal's structure and ground state.", "r²SCAN leaves the 4f electron of trivalent Ce at the Fermi level, which can make an insulator a metal. A partly filled 4f shell has several states in r²SCAN, and a calculation can end in one that is up to 0.1 eV per atom above the lowest.", "A partly filled 5f shell has several states in r²SCAN, and a calculation can end in one that is up to 0.1 eV per atom above the lowest, with another gap and another ranking of the magnetic orders.", "r²SCAN+rVV10 can give a metal moments that are too large, or that the real one lacks, and can choose the wrong order."], "caution": "The crystal's structure or ground state is in some doubt; see the notes after the results.", "values": {"mean_charges_e": {"K": 0.81, "Ce": 1.85, "Pu": 1.79, "Se": -1.22}, "charges_of_unlike_sites_e": {"Se1": -1.27, "Se2": -1.2}, "mean_basin_volumes_Å3": {"K": 22.1, "Ce": 20.9, "Pu": 21.1, "Se": 40.6}}, "structure": {"cell": {"a": 8.597, "c": 22.729}, "sites": [["K", "9d", 0.5, 0, 0.5], ["Ce", "9e", 0.5, 0, 0], ["Pu", "3a", 0, 0, 0], ["Se", "6c", 0, 0, 0.2624], ["Se", "18h", 0.1644, 0.8356, 0.0684]], "relaxed_in": "r²SCAN+rVV10", "starting_structure": "a calculated one from the Alexandria database"}, "ground_state": {"method": "r²SCAN+rVV10", "program": "our DFT code", "energy_above_hull_meV_per_atom": 25, "magnetic_order": "ferromagnetic"}, "notes_on_the_results": {"notes": ["The basins leave out 2% of the cell, where the density is under 0.001 electrons per bohr³.", "The remaining notes are on the crystal's structure and ground state.", "The ground state's moments on plutonium are the spins alone, without the orbital moments that spin–orbit coupling brings. The real moments on plutonium, and their order, may be quite different, or they may vanish.", "The ground state's Fermi level lies less than 0.1 eV below a gap of about 0.4 eV, with 1 hole between them for every 15 atoms. r²SCAN puts the filled 5f levels of plutonium too high and the empty ones too low, which can close a gap, and then makes its magnetic order unreliable."]}, "run_times": {"this_property": ["Our DFT code, r²SCAN+rVV10 single point with Bader charges (15 atoms, 192 k-points, spin-polarised): 8.5 min on 16 vCPUs (Intel Xeon)."]}}